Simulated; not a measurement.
{"material": "amorphous Zr₄₄Hf₃₇Ta₁₉ oxide", "nominal_atomic_percent": {"Hf": 11.95, "O": 67.69, "Ta": 6.14, "Zr": 14.22}, "how_its_cells_were_made": "The learned potential PET-MAD-S 1.6 cooled 6 melts of about 100 atoms (starting temperature 4000 to 4500 K) at 89 to 290 K/ps, with its pressure corrected to DFT's, to 45% of their starting temperature, and then to 300 K in a few ps. VASP, in r²SCAN+rVV10 without spin, then relaxed each glass's atoms and volume at 0 K. Springs kept the hot anions from pairing. So fast a quench leaves more disorder than a real glass has, and the composition may really crystallise or unmix.", "cell": "Number 5 of 6. One cell's values scatter about the glass's.", "atoms_in_the_cell": {"Hf": 12, "O": 69, "Ta": 6, "Zr": 15}, "structure": {"method": "A learned potential's quench, last relaxed in r²SCAN+rVV10 by our DFT code.", "cubic_cell_side_angstrom": 10.841, "positions_angstrom": {"Hf": [[5.11, 7.81, 9.8], [6.02, 0.7, 9.82], [8.18, 9.48, 8.66], [0.58, 0.15, 10.14], [1.39, 8.21, 2.54], [10.65, 3.03, 4.49], [7.71, 4.21, 2.65], [4.59, 10.27, 2.59], [7.99, 6.73, 0.27], [3.7, 7.98, 5.77], [8.86, 1.97, 8.94], [7.32, 9.55, 1.17]], "O": [[4.65, 2.47, 5.34], [1.53, 4.07, 1.07], [4.42, 9.33, 4.42], [8.42, 6.16, 6.89], [6.91, 2.6, 6.27], [0.25, 9.66, 3.48], [3.29, 5.06, 2.97], [6.36, 9.38, 2.99], [2.61, 9.97, 2.51], [0.33, 1.17, 1.05], [7.26, 8.6, 7.02], [6.82, 6.65, 9.17], [6.15, 7.66, 0.64], [10.2, 10.13, 6.22], [7.4, 0.32, 4.84], [10.67, 2.29, 6.26], [9.78, 8.13, 8.28], [0.13, 2.01, 9.09], [2.15, 0.81, 7.18], [5.89, 3.75, 3.54], [3.07, 7.56, 1.5], [9.2, 2.95, 10.76], [7.41, 2.16, 2.46], [9.99, 4.87, 5.26], [8.31, 7.87, 1.98], [6.78, 2.69, 9.17], [5.04, 1.12, 3.41], [8.95, 3.75, 7.72], [1.24, 6.81, 8.72], [3.16, 3.52, 7.04], [5.7, 7.35, 5.48], [2.87, 1.97, 2.08], [8.45, 8.63, 10.48], [4.05, 4.31, 0.57], [6.31, 4.91, 6.61], [9.1, 5.65, 1.76], [2.14, 3.75, 9.38], [8.37, 8.61, 4.6], [0.14, 6.8, 3.44], [1.81, 1.72, 4.34], [10.18, 1.26, 3.53], [9.71, 10.79, 9.13], [8.74, 10.48, 2.28], [4.62, 9.69, 6.84], [7.52, 0.54, 8.25], [7.73, 5.56, 4.18], [2.48, 0.83, 9.91], [0.86, 4.78, 7.3], [8.38, 3.09, 4.51], [2.34, 7.59, 4.27], [2.24, 9.0, 6.75], [9.81, 3.45, 2.36], [6.22, 9.5, 9.4], [4.85, 2.14, 10.75], [3.54, 9.11, 9.55], [3.43, 6.45, 10.14], [1.0, 6.49, 0.85], [4.68, 7.1, 7.83], [6.92, 4.91, 0.85], [9.57, 5.71, 9.96], [1.24, 9.55, 8.84], [4.64, 1.07, 8.23], [0.88, 9.28, 0.6], [7.81, 0.64, 0.06], [2.89, 6.13, 6.27], [1.54, 4.1, 4.4], [4.79, 4.46, 8.72], [0.11, 7.25, 6.26], [5.45, 10.48, 0.78]], "Ta": [[3.29, 10.43, 7.98], [2.83, 5.61, 1.27], [8.14, 4.28, 6.08], [6.52, 6.77, 7.17], [0.32, 8.9, 7.18], [6.42, 2.1, 4.37]], "Zr": [[3.31, 3.04, 3.81], [1.29, 0.6, 2.81], [2.83, 2.57, 0.09], [5.76, 3.94, 10.38], [1.31, 2.65, 7.58], [1.87, 7.96, 10.25], [10.43, 4.55, 0.68], [6.37, 9.32, 5.1], [1.22, 5.96, 5.1], [9.34, 10.4, 4.32], [5.11, 2.94, 7.31], [10.19, 5.96, 8.0], [9.0, 6.97, 3.6], [2.87, 5.34, 8.21], [9.08, 1.54, 1.55]]}}, "density": {"method": "The volume that VASP's r²SCAN+rVV10 gave after the learned potential's quench.", "known_error": "It was 4% from the measured density (root mean square) in 45 oxide glasses and dense films.", "g_per_cm3": 7.43}, "thermal_conductivity": {"method": "Calculated by the harmonic theory of Allen and Feldman, in r²SCAN+rVV10 without spin, by our plane-wave PAW DFT code. That relaxed the cell's atoms again at its volume, to 0.003 eV/Å, and found its force constants by perturbation theory, at 500 eV and Γ. They were interpolated to 4×4×4 wavevectors, with the long-ranged forces of the Born charges. A mode's diffusivity sums its couplings to the others by the heat flux, and we gave that sum's delta function a Gaussian's standard deviation of 1.1 meV, which is four spacings of the lower half of the modes. The modes have Bose–Einstein statistics, and the structure is frozen at every temperature. Anharmonicity, the long free paths of sound waves, any electrons' heat and a film's interfaces are left out.", "known_error": "It usually reads low, and it failed its check on films. For about 55 bulk oxide glasses at room temperature, it gave a median 0.8 of the measured value, and 0.65 to 1.1 for eight in ten. About a quarter of those were measured as diffusivities, which we multiplied by our own heat capacities. For 19 oxide and nitride films the median was 0.8 too, but that range was 0.5 to 1.6, and it predicted the changes between one laboratory's films no better than assuming none. In–Zn and In–Ga–Zn oxides read 0.45 to 0.75, and no oxide of Hf or Zr could be checked. Other temperatures are nearly unchecked, and the cold values can be much lower still, as Si₃N₄'s was at 100 K.", "at_300_k_w_per_m_k": 0.89, "along_x_y_and_z_at_300_k_w_per_m_k": [0.905, 0.946, 0.818], "by_temperature_w_per_m_k": {"100 K": 0.423, "150 K": 0.596, "200 K": 0.727, "250 K": 0.822, "300 K": 0.89, "400 K": 0.975, "500 K": 1.02, "600 K": 1.05}}, "dielectric_response": {"method": "Perturbation theory in r²SCAN+rVV10 by our DFT code, on a shifted 2×2×2 mesh, with the ions' part from the harmonic modes at Γ. One soft mode can dominate that part in a cell.", "known_error": "These weren't themselves checked against measurements. In 356 oxide cells both constants were a median 2% above those of a method in VASP, whose static constant erred by about 25% against measured oxides. That one was 1.6 to 1.8 times too high for five of nine films with much La or Zr, and only 0.4 to 0.6 of the four highest measured constants, those of Nb₂O₅, SrTa₂O₆, LaLuO₃ and a bismuth borate.", "electronic_dielectric_constant": 4.55, "static_dielectric_constant": 20.7, "mean_born_charges_e": {"Hf": 5.06, "O": -2.51, "Ta": 5.82, "Zr": 5.17}}, "notes_on_the_results": {"remarks": ["1 of the 6 melts showed Bragg peaks at first, and ended amorphous only when cooled again, faster."]}, "run_times": ["r²SCAN+rVV10 relaxation, perturbation theory with a field and Allen–Feldman sums in our DFT code (102 atoms): 664 s on 16 vCPUs (AMD EPYC)."]}